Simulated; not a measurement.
{"formula": "Rb2U3O8(TeO3)2", "space_group": "P-1", "property": "large polarons", "method": {"name": "r²SCAN, by Fröhlich's model and Feynman's solution of it, from the band masses, the Born charges and the vibrations at Γ", "program": "dft", "known_error": "In our tests on six simple semiconductors and halides, the electrons' coupling lay within 20% of the value that follows from measurements in five (listed by Devreese, arXiv:cond-mat/0004497) and was half of it in CuCl (whose measured phonon we took from memory), and holes, edges of d or f bands and compounds of Pb, Bi or Po weren't tested."}, "notes": ["Spin–orbit coupling is left out. Where an edge is made of the levels of U or Te, other than s levels, it can change that carrier's mass severalfold, and the other values change with the mass.", "Masses are in electron masses, at the polar phonons' energy from each band edge, and α is the Fröhlich coupling. The model leaves out short-range forces, which can trap a carrier whatever its α.", "Here k is in the reciprocal vectors of the cell that is given.", "The remaining notes are on the crystal's structure and ground state.", "Where empty 5f levels set the gap, that in r²SCAN can be far narrower than a hybrid functional's, and we haven't tested it against measurement.", "With spin–orbit coupling a gap in r²SCAN is usually too narrow, so it needn't be nearer the real one than the gap without."], "caution": "Some of these results are doubtful; see the notes after them.", "values": {"electron_frohlich_coupling": 23.3, "electron_polaron_binding_meV": null, "electron_polaron_mass_m_e": null, "hole_frohlich_coupling": 8.13, "hole_polaron_binding_meV": null, "hole_polaron_mass_m_e": null, "mean_longitudinal_polar_phonon_meV": 38}, "structure": {"cell": {"a": 7.016, "b": 7.211, "c": 8.219, "alpha": 106.64, "beta": 101.5, "gamma": 98.88}, "sites": [["Rb", "2i", 0.2971, 0.6139, 0.1681], ["U", "1a", 0, 0, 0], ["U", "2i", 0.3971, 0.8287, 0.765], ["Te", "2i", 0.1594, 0.3197, 0.4814], ["O", "2i", 0.0354, 0.7928, 0.7356], ["O", "2i", 0.0374, 0.2162, 0.9277], ["O", "2i", 0.1948, 0.5859, 0.4888], ["O", "2i", 0.3193, 0.9903, 0.0261], ["O", "2i", 0.3613, 0.2605, 0.3714], ["O", "2i", 0.3821, 0.0316, 0.6783], ["O", "2i", 0.395, 0.6108, 0.8372]], "relaxed_in": "r²SCAN", "starting_structure": "a measured one from the Crystallography Open Database"}, "ground_state": {"method": "r²SCAN", "program": "dft", "energy_above_hull_meV_per_atom": 0, "magnetic_order": "none"}, "notes_on_the_results": {"notes": ["ε∞ is 3.63 and ε₀ is 15.2, and 1/ε∞ − 1/ε₀, as a mean over directions, is 0.202. The longitudinal polar modes that screen most lie between 6 and 107 meV. One mean stands for them only roughly.", "Electrons, at the zone-boundary point k = (0, 0.5, −0.5): the conductivity mass is 21, and α uses ⟨√m⟩² = 29, over 2 bands. Summed over the polar modes, α is 23.31, and with a mean phonon of 37 meV the length √(ħ/2mω) is 1.9 Å. The polaron is bound by 2250 meV, and its mass is 340000. With the band's anisotropy, the coupling is taken to add to the polaron's mass as α = 30.21 would in a round band. The bands' mixing, which is left out, would make the polaron heavier. By direction and band, the masses run from about 9.6 to 150 or more, so one mass stands for them only roughly. The polaron's binding and mass count as no value, since so strongly coupled a carrier may well trap itself and hop, which a large polaron's model doesn't describe.", "Holes, at Γ: the conductivity mass is 3.6, and α uses ⟨√m⟩² = 3.6. Summed over the polar modes, α is 8.13, and with a mean phonon of 38 meV the length √(ħ/2mω) is 5.3 Å. The polaron is bound by 378 meV, and its mass is 130. The polaron's binding and mass count as no value, since so strongly coupled a carrier may well trap itself and hop, which a large polaron's model doesn't describe."]}, "run_times": {"this_property": ["r²SCAN DFPT Γ-point phonons, permittivity and Born charges with their ground state (21 atoms, 48 k-points, 4×4×4 k-mesh for the field's response in a reduced basis): 46 min on 16 vCPUs (Intel Xeon).", "r²SCAN single point with band energies, 2 runs (21 atoms, 36 k-points, bands at 189 k-points): 11 to 33 s each on 16 vCPUs.", "Together these used 13 vCPU-hours."]}}